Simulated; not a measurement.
{"material": "amorphous SiO₂/largely crystalline HfO₂ with an oxide layer of 50% Al and 50% Ta", "family": "dipole layers between amorphous silica and largely crystalline hafnia", "design": {"dopant": "Ta", "codopant": "Al", "share": 50}, "added_cations_1e14_per_cm2": {"Al": 3.63, "Ta": 3.63}, "method": "Learned potentials made this structure. NEP89 quenched the two films, and PET-MAD relaxed them, and then, with every mass set to 25 u, melted the middle of the stack at 5000 K, held it at 3200 K for 4.5 ps, cooled it to 1400 K in 9 ps and then to 100 K, and relaxed it. r²SCAN at 500 eV (PAW, Γ point, dipole correction) then relaxed it for up to 12 steps, towards 0.12 eV/Å. Atoms tagged 0 stayed where the potentials put them, and those tagged 2 moved as one body. The undoped stacks' and crystalline oxides' values were calculated beforehand in the DFT code, with the same PAW files. A threshold shift is the vacuum step of a blank, which is the same stack with a layer of HfO₂, less this stack's.", "check_against_measurements": "This method missed its check: for six elements, differences between mean shifts were 0.32 V off, where 0.25 was allowed and predicting no change gives 0.44. That supports a large change's direction, and not its size. The other quantities are unchecked. Measured with Al alone, in other stacks: +40 mV for each 10¹⁴/cm² (Suarez-Segovia et al., IEEE Electron Device Letters), and +0.12 V for 0.56 nm of its oxide (Zheng et al., IEEE Transactions on Electron Devices, 2022).", "limits": "There is no silicon channel, gate metal or fixed charge, and the layer was put at the interface by hand. The potentials have no explicit long-range electrostatics. PET-MAD's energies favour large dipoles more than r²SCAN's do, so it probably exaggerates differences between layers. The slab's free faces can set its gap. The melt's height is fixed by an assumed volume for each oxide, which the added thickness mostly repeats.", "note": "This is one small glass. Its step scatters from glass to glass by 0.6 to 1.2 V, depending on the layer, so only the mean of many is a prediction. A state's shares are as the DFT code divides it among the atoms, and another division would give other shares.", "zero_of_the_shifts": "The blank only adds HfO₂ to HfO₂, which should shift nothing, yet its vacuum step lies 0.26 ± 0.05 V from that of the stack with no layer, for an unknown cause. So the zero of these shifts is unsure by about that much, and those from the blank were mostly more negative than the measured ones.", "threshold_shift_of_all_cells_V": {"mean": 0.101, "standard_error": 0.066, "cells": 125, "mean_from_the_stack_with_no_layer": 0.368}, "r2SCAN": {"vacuum_step_hafnia_less_silica_eV": -1.94, "slab_gap_eV": 3.678, "highest_filled_state_shares": {"O": 0.96, "Si": 0.03, "Hf": 0.0, "Al": 0.01, "Ta": 0.0}, "lowest_empty_state_shares": {"O": 0.38, "Si": 0.01, "Hf": 0.09, "Al": 0.01, "Ta": 0.51}, "threshold_shift_V": 0.078, "largest_force_left_eV_per_angstrom": 0.065, "dopants": {"Al": {"effective_coordination_number": 3.88, "oxygen_bond_angstrom": 1.781, "share_of_its_oxygens_on_Si": 0.29, "share_of_its_oxygens_on_Hf": 0.43}, "Ta": {"effective_coordination_number": 4.68, "oxygen_bond_angstrom": 1.926, "share_of_its_oxygens_on_Si": 0.17, "share_of_its_oxygens_on_Hf": 0.61}}, "Si_O_Si_bridges": 44, "oxygens_on_one_Si": 8, "O_O_bonds": 0}, "structure_from_the_learned_potentials": {"cell_angstrom": [10.5, 10.5, 29.0], "elements": "O O O O Si O Si O O O O O Si O O Si Si Si O Si Si O O O Si O Si O O Si O O O Si O O O O O Si Si O O Si O O O O O Si Si O O O O O O Si Si O Si O O O Si Si O O Si O O Si O Hf Hf O O O O O O O O O O O O Hf O O Hf Hf O O O Hf Hf O O Hf O Hf Hf O Hf Hf Hf Hf O O Hf O Hf O O O O O O O O O O Hf O O O O Hf Hf Hf Hf O O O O Hf O Hf O O Hf O O Al Ta O O Al O Ta O O Al O O O O O O O Ta Al Ta O O O O", "tags": "010011110010000101000110111100010010000011101100100010111111000110101101212112222211122112221222111211121121112222121111211121222112122222212111111111111111111111111111", "positions_angstrom": [[7.958, 3.794, 7.57], [6.103, 8.706, 10.027], [5.118, 6.359, 5.27], [9.864, 5.05, 6.019], [2.867, 9.814, 9.397], [0.725, 2.865, 9.657], [2.158, 5.871, 12.922], [6.556, 10.18, 12.14], [9.252, 0.925, 7.721], [0.346, 1.408, 5.588], [7.565, 4.916, 11.581], [6.62, 9.999, 7.584], [1.799, 3.466, 8.532], [5.679, 4.941, 7.359], [5.818, 0.955, 5.411], [9.462, 0.411, 14.12], [1.825, 1.175, 6.266], [6.124, 8.7, 11.647], [1.164, 7.209, 6.477], [4.845, 2.131, 5.962], [5.746, 4.946, 5.726], [6.524, 3.463, 9.599], [4.993, 4.298, 11.419], [1.703, 10.051, 6.271], [3.467, 3.787, 11.082], [4.731, 8.358, 12.4], [7.862, 6.419, 11.06], [6.914, 2.344, 11.886], [5.318, 7.782, 7.6], [0.31, 5.913, 7.051], [3.46, 8.271, 5.925], [2.473, 4.978, 11.625], [8.858, 8.914, 8.75], [5.643, 9.071, 8.533], [2.83, 9.044, 10.795], [2.117, 8.838, 8.35], [7.311, 4.863, 5.261], [4.976, 3.59, 5.21], [1.847, 2.175, 7.554], [2.095, 8.552, 6.752], [8.954, 7.348, 9.188], [8.845, 0.736, 12.677], [7.907, 0.61, 10.095], [9.296, 1.217, 6.092], [10.238, 4.052, 16.029], [3.145, 3.745, 9.443], [4.357, 10.012, 8.851], [9.771, 6.56, 8.076], [7.502, 6.59, 9.447], [6.4, 3.652, 8.043], [5.002, 7.804, 6.0], [8.697, 2.614, 5.516], [9.402, 7.0, 10.763], [8.28, 0.032, 5.542], [10.396, 0.203, 9.867], [0.922, 1.377, 11.895], [2.184, 7.501, 12.681], [9.035, 0.024, 9.056], [7.568, 0.866, 11.669], [2.857, 10.041, 13.305], [6.719, 10.214, 5.947], [3.318, 1.574, 5.688], [5.481, 2.404, 7.472], [3.366, 2.384, 11.85], [0.926, 1.372, 10.305], [8.514, 4.124, 6.073], [2.318, 0.782, 9.68], [6.064, 8.851, 5.322], [6.49, 3.748, 11.169], [7.122, 7.484, 12.036], [1.253, 4.799, 7.783], [3.164, 8.737, 12.311], [6.271, 2.434, 21.967], [8.553, 9.564, 19.652], [7.736, 2.432, 23.359], [8.668, 6.106, 15.363], [10.27, 4.042, 20.071], [1.018, 5.935, 21.97], [1.018, 9.439, 21.966], [1.021, 2.438, 21.976], [8.994, 9.448, 21.769], [3.782, 7.688, 23.726], [4.713, 2.513, 17.826], [3.402, 4.099, 16.203], [0.782, 9.06, 16.857], [6.588, 4.18, 23.789], [3.745, 9.449, 21.77], [0.923, 0.36, 18.262], [3.296, 8.269, 15.454], [3.78, 4.186, 23.736], [5.158, 7.683, 22.26], [7.741, 5.932, 23.358], [7.388, 9.0, 17.9], [1.343, 7.687, 23.778], [8.996, 2.436, 21.777], [5.152, 0.685, 22.259], [4.446, 9.873, 16.034], [4.778, 1.466, 15.596], [1.781, 6.368, 19.413], [10.402, 0.688, 22.261], [4.9, 0.689, 20.178], [5.976, 7.628, 18.479], [3.646, 9.68, 19.7], [6.594, 7.683, 23.785], [3.592, 5.69, 19.661], [3.784, 6.075, 15.882], [7.741, 9.436, 23.355], [3.919, 2.464, 19.618], [10.277, 0.627, 20.01], [0.485, 7.702, 14.753], [2.49, 5.935, 23.355], [6.268, 9.434, 21.97], [2.489, 2.436, 23.364], [9.028, 4.187, 23.733], [4.874, 4.2, 20.189], [1.337, 0.685, 23.788], [2.54, 0.948, 19.369], [1.812, 9.119, 19.048], [2.506, 3.946, 19.133], [7.348, 7.651, 19.99], [9.028, 0.684, 23.734], [7.261, 1.358, 17.025], [4.33, 6.378, 17.933], [8.468, 5.903, 19.632], [6.585, 0.685, 23.784], [9.943, 7.85, 19.872], [3.779, 0.688, 23.732], [1.34, 4.189, 23.79], [10.406, 7.688, 22.257], [8.616, 2.444, 19.768], [0.705, 7.483, 18.324], [10.404, 4.184, 22.264], [7.602, 0.75, 19.881], [8.995, 5.938, 21.773], [9.033, 7.689, 23.726], [3.748, 5.932, 21.773], [2.49, 9.439, 23.354], [3.746, 2.44, 21.778], [5.153, 4.181, 22.264], [9.52, 2.706, 17.981], [6.269, 5.931, 21.974], [0.632, 4.133, 18.237], [4.636, 7.725, 20.091], [7.619, 4.127, 19.771], [2.352, 1.357, 12.842], [7.933, 10.189, 16.468], [9.422, 10.26, 17.817], [2.286, 2.211, 14.394], [8.874, 2.888, 16.328], [7.191, 6.116, 17.904], [2.968, 2.306, 16.067], [9.861, 5.84, 18.156], [6.328, 9.597, 15.628], [5.959, 2.436, 16.617], [0.543, 0.057, 14.208], [8.807, 9.609, 14.876], [1.388, 6.093, 16.659], [9.083, 1.537, 15.239], [2.569, 0.212, 16.312], [1.467, 2.266, 17.343], [4.665, 9.297, 17.921], [1.504, 9.165, 15.13], [7.198, 5.556, 16.2], [0.0, 5.808, 15.264], [0.687, 5.405, 13.552], [5.688, 6.148, 15.611], [7.222, 3.727, 16.202], [3.248, 5.659, 14.059]]}, "structure_after_r2SCAN": {"cell_angstrom": [10.5, 10.5, 29.0], "elements": "O O O O Si O Si O O O O O Si O O Si Si Si O Si Si O O O Si O Si O O Si O O O Si O O O O O Si Si O O Si O O O O O Si Si O O O O O O Si Si O Si O O O Si Si O O Si O O Si O Hf Hf O O O O O O O O O O O O Hf O O Hf Hf O O O Hf Hf O O Hf O Hf Hf O Hf Hf Hf Hf O O Hf O Hf O O O O O O O O O O Hf O O O O Hf Hf Hf Hf O O O O Hf O Hf O O Hf O O Al Ta O O Al O Ta O O Al O O O O O O O Ta Al Ta O O O O", "tags": "010011110010000101000110111100010010000011101100100010111111000110101101212112222211122112221222111211121121112222121111211121222112122222212111111111111111111111111111", "positions_angstrom": [[7.958, 3.794, 7.57], [6.109, 8.718, 10.025], [5.118, 6.359, 5.27], [9.864, 5.05, 6.019], [2.863, 9.832, 9.383], [0.72, 2.872, 9.652], [2.139, 5.875, 12.877], [6.563, 10.196, 12.131], [9.252, 0.925, 7.721], [0.346, 1.408, 5.588], [7.561, 4.928, 11.571], [6.62, 9.999, 7.584], [1.799, 3.466, 8.532], [5.679, 4.941, 7.359], [5.818, 0.955, 5.411], [9.428, 0.444, 14.111], [1.825, 1.175, 6.266], [6.121, 8.717, 11.642], [1.164, 7.209, 6.477], [4.845, 2.131, 5.962], [5.746, 4.946, 5.726], [6.513, 3.476, 9.6], [4.987, 4.309, 11.424], [1.703, 10.051, 6.271], [3.471, 3.781, 11.064], [4.72, 8.405, 12.392], [7.851, 6.433, 11.048], [6.899, 2.357, 11.878], [5.318, 7.782, 7.6], [0.31, 5.913, 7.051], [3.46, 8.271, 5.925], [2.456, 4.955, 11.601], [8.858, 8.914, 8.75], [5.643, 9.071, 8.533], [2.804, 9.098, 10.795], [2.117, 8.838, 8.35], [7.311, 4.863, 5.261], [4.976, 3.59, 5.21], [1.847, 2.175, 7.554], [2.095, 8.552, 6.752], [8.954, 7.349, 9.184], [8.838, 0.775, 12.662], [7.911, 0.624, 10.085], [9.296, 1.217, 6.092], [10.189, 4.1, 15.932], [3.152, 3.742, 9.429], [4.357, 10.012, 8.851], [9.771, 6.56, 8.076], [7.494, 6.602, 9.435], [6.4, 3.652, 8.043], [5.002, 7.804, 6.0], [8.697, 2.614, 5.516], [9.391, 7.006, 10.76], [8.28, 0.032, 5.542], [10.399, 0.2, 9.867], [0.926, 1.384, 11.879], [2.193, 7.495, 12.612], [9.038, 0.023, 9.053], [7.56, 0.887, 11.652], [2.814, 10.049, 13.312], [6.719, 10.214, 5.947], [3.318, 1.574, 5.688], [5.481, 2.404, 7.472], [3.375, 2.369, 11.816], [0.927, 1.376, 10.289], [8.514, 4.124, 6.073], [2.313, 0.802, 9.644], [6.064, 8.851, 5.322], [6.482, 3.763, 11.164], [7.106, 7.491, 12.028], [1.253, 4.799, 7.783], [3.149, 8.757, 12.296], [6.219, 2.515, 21.91], [8.514, 9.638, 19.604], [7.684, 2.513, 23.303], [8.633, 6.188, 15.321], [10.224, 4.135, 20.019], [0.966, 6.016, 21.913], [0.966, 9.52, 21.91], [0.969, 2.519, 21.92], [8.942, 9.529, 21.712], [3.73, 7.769, 23.669], [4.646, 2.576, 17.766], [3.326, 4.191, 16.2], [0.757, 9.116, 16.806], [6.536, 4.261, 23.732], [3.693, 9.53, 21.714], [0.903, 0.433, 18.214], [3.27, 8.324, 15.432], [3.728, 4.267, 23.68], [5.106, 7.764, 22.204], [7.689, 6.012, 23.302], [7.362, 9.085, 17.856], [1.291, 7.768, 23.722], [8.944, 2.516, 21.721], [5.1, 0.766, 22.202], [4.413, 9.951, 15.986], [4.758, 1.552, 15.549], [1.727, 6.397, 19.312], [10.35, 0.768, 22.205], [4.852, 0.767, 20.12], [5.952, 7.709, 18.433], [3.608, 9.75, 19.641], [6.542, 7.763, 23.728], [3.552, 5.77, 19.606], [3.759, 6.152, 15.836], [7.689, 9.517, 23.299], [3.86, 2.539, 19.568], [10.236, 0.725, 19.963], [0.471, 7.769, 14.664], [2.438, 6.016, 23.299], [6.216, 9.515, 21.914], [2.437, 2.517, 23.307], [8.976, 4.267, 23.676], [4.823, 4.275, 20.13], [1.284, 0.766, 23.731], [2.496, 1.01, 19.338], [1.772, 9.18, 19.011], [2.464, 4.014, 19.095], [7.3, 7.72, 19.946], [8.976, 0.765, 23.677], [7.221, 1.445, 17.05], [4.297, 6.456, 17.881], [8.423, 5.966, 19.577], [6.533, 0.766, 23.728], [9.906, 7.911, 19.843], [3.726, 0.768, 23.676], [1.288, 4.27, 23.734], [10.354, 7.768, 22.2], [8.578, 2.51, 19.707], [0.647, 7.556, 18.276], [10.352, 4.265, 22.208], [7.569, 0.814, 19.855], [8.943, 6.018, 21.716], [8.98, 7.77, 23.669], [3.696, 6.013, 21.716], [2.437, 9.52, 23.297], [3.693, 2.52, 21.722], [5.101, 4.262, 22.207], [9.481, 2.812, 17.926], [6.217, 6.011, 21.917], [0.602, 4.225, 18.189], [4.594, 7.793, 20.041], [7.575, 4.192, 19.726], [2.346, 1.384, 12.831], [7.905, 10.291, 16.429], [9.402, 10.333, 17.783], [2.295, 2.267, 14.361], [8.826, 2.962, 16.285], [7.15, 6.192, 17.847], [2.947, 2.385, 16.049], [9.804, 5.915, 18.096], [6.297, 9.709, 15.593], [5.928, 2.505, 16.586], [0.518, 0.169, 14.236], [8.786, 9.638, 14.854], [1.312, 6.158, 16.597], [8.974, 1.543, 15.244], [2.556, 0.294, 16.319], [1.424, 2.343, 17.309], [4.638, 9.37, 17.867], [1.472, 9.221, 15.081], [7.163, 5.627, 16.148], [-0.042, 5.861, 15.19], [0.649, 5.456, 13.479], [5.654, 6.22, 15.552], [7.181, 3.801, 16.155], [3.214, 5.676, 14.031]]}, "run_times": ["melt and quench of 2 cells with the learned potential PET-MAD, 64 runs (168 atoms): 2,241 to 5,120 s each on 4 vCPUs (AMD EPYC, Intel Xeon).", "r²SCAN relaxation, 128 runs (168 atoms): 85 to 1,260 s each on 16 vCPUs (AMD EPYC, Intel Xeon).", "HSE06 single point, 3 runs (168 atoms): 426 to 1,190 s each on 16 vCPUs (AMD EPYC, Intel Xeon)."]}